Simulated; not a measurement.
{"formula": "CdSnVF6", "space_group": "P-31c", "property": "relaxed structure and formation energy", "method": {"name": "r²SCAN+U (U = 1 eV on V)", "program": "dft", "known_error": "On oxides and halides with a U in our tests, it missed measured formation enthalpies by 0.03 eV per atom and volumes by 1% on average. Its competing phases and elements may have used any of our builds. Put on one zero, their energies agreed within 0.13 meV per atom in nine of ten, but about one magnetic run in fifty ended in another state."}, "notes": ["A learned potential took the relaxation's first steps, and DFT finished it. No distortion of lower symmetry was looked for, except any that an order of spins or orbitals brings, so the crystal may be unstable against one.", "The values with spin–orbit coupling rest on a further run, with no atom moved and the spins started along c. All the others leave it out.", "The hull is built from a list of measured and predicted phases of these elements, in the same method. Most of those were relaxed by a learned potential and then loosely by DFT, which in a few left the potential's cell as it was.", "The energies of the metals with a U, and of O₂, F₂ and Cl₂, each have a shift that is fitted to measured formation enthalpies.", "In our tests on fluorides of Cr and Co, the method favoured the metal's higher valence by about 0.2 eV per metal atom, which bears on the energy above the hull.", "Our list of phases has no other structure of this formula, so none was compared.", "In our tests on five chlorides and bromides, the gap in r²SCAN with a U was up to 1.5 eV too narrow. We have tested no fluoride, whose gap may be several eV too narrow.", "r²SCAN+U can choose the wrong magnetic order, or give one to a crystal that really has none."], "caution": "Some of these results are doubtful; see the notes after them.", "values": {"formation_energy_eV_per_atom": -2.558, "energy_above_hull_meV_per_atom": 100, "band_gap_eV": 1.24, "gap_is_direct": false, "least_direct_gap_eV": 1.3, "density_g_per_cm3": 4.77, "volume_Å3_per_atom": 15.33, "magnetic_order": "ferromagnetic", "kind_of_order_is_decided_in_this_method": false, "net_moment_μB_per_formula_unit": 3.0, "formation_energy_with_spin_orbit_eV_per_atom": -2.552, "band_gap_with_spin_orbit_eV": 1.22, "dimensions_of_bonding": 3, "is_polar": false, "nearest_neighbours_Å": {"V–F": 2.09, "Cd–F": 2.24, "Sn–F": 2.41}, "neighbours": {"Cd": "6 F at 2.24 Å [CdF₆ octahedron, angles 78 to 97°]", "Sn": "6 F at 2.41 Å [SnF₆ octahedron]", "V": "6 F at 2.09 Å [VF₆ octahedron, angles 84 to 94°]", "F": "1 V at 2.09 Å, 1 Cd at 2.24 Å and 1 Sn at 2.41 Å"}, "shortest_distances_of_other_pairs_Å": {"Cd–V": 3.3}, "lowest_mixture_of_other_formulas": [{"formula": "VF3", "space_group": "R-3c", "share_of_atoms": 0.444, "formation_energy_eV_per_atom": -3.192}, {"formula": "CdF2", "space_group": "Fm-3m", "share_of_atoms": 0.25, "formation_energy_eV_per_atom": -2.509, "structure_is_from": "the Materials Project"}, {"formula": "CdSn2F6", "space_group": "P-1", "share_of_atoms": 0.25, "formation_energy_eV_per_atom": -2.449, "structure_is_by_analogy": true}, {"formula": "Sn", "share_of_atoms": 0.056}], "energy_above_that_mixture_meV_per_atom": 100}, "structure": {"cell": {"a": 5.711, "c": 9.774}, "sites": [["Cd", "2c", "1/3", "2/3", 0.25], ["Sn", "2b", 0, 0, 0], ["V", "2d", "2/3", "1/3", 0.25], ["F", "12i", 0.0193, 0.3606, 0.6361]], "relaxed_in": "r²SCAN+U (U = 1 eV on V)", "before_relaxation": {"source": "a calculated one from the Alexandria database", "space_group": "P-31c", "cell": {"a": 5.808, "c": 9.892}, "sites": [["Cd", "2c", "1/3", "2/3", 0.25], ["Sn", "2b", 0, 0, 0], ["V", "2d", "2/3", "1/3", 0.25], ["F", "12i", 0.0188, 0.3583, 0.6359]]}}, "notes_on_the_results": {"notes": ["The lowest orders that were compared lie within 1 meV per magnetic atom of each other, so in this method the crystal would order only below about 10 K, if at all, unless other pairs of spins couple more strongly.", "Through its 6 F, Cd shares edges with 3 V, and corners with 6 Sn. Through its 6 F, Sn shares corners with 6 Cd and 6 V. Through its 6 F, V shares edges with 3 Cd, and corners with 6 Sn.", "The formation energy is relative to hcp Cd, grey Sn, V's fitted energy and F₂'s fitted energy.", "The magnetic order is undecided, since the lowest states are too close to rank with confidence.", "Occupations of the d shells' natural orbitals, out of 1 for each spin, with U = 1 eV on V: V, majority 1.00 × 2, 0.99, 0.11 × 2 and minority 0.10 × 2, 0.03 × 3.", "The band gap is indirect, from a point near k = (0.65, −0.32, 0.3) to Γ. Both edges of the gap belong to the majority spin. The least direct gap within one spin lies at Γ. Here k is in the reciprocal axes of the conventional cell."]}, "run_times": {"relaxation_and_ground_state": ["The learned potential PET-OMat, first guess at the structure, which DFT may not use (18 atoms): 8 s on 4 vCPUs (AMD EPYC).", "r²SCAN+U single point, 5 runs (18 atoms): from 13 s (48 k-points, light settings) to 40 s (48 k-points, spin-polarised) on 4 vCPUs (Intel Xeon), summing to 2.3 min.", "r²SCAN+U single point, 6 runs (spin-polarised): from 5 s to 35 s (both of those: 36 atoms, 32 k-points, light settings) on 16 vCPUs, summing to 96 s.", "r²SCAN+U relaxation (18 atoms, 48 k-points, spin-polarised, 7 steps): 16 s on 16 vCPUs (Intel Xeon).", "r²SCAN+U single point with band energies, 2 runs (18 atoms, 196 k-points, spin-polarised): 12 s (bands at 53 k-points) and 16 s (bands at 15 k-points) on 16 vCPUs.", "r²SCAN+U single point with band energies (18 atoms, 32 k-points, bands at 10 k-points, spin-polarised): 35 s on 4 vCPUs (Intel Xeon).", "r²SCAN+U+SOC single point with band energies (18 atoms, 32 k-points, bands at 10 k-points): 43 s on 16 vCPUs (Intel Xeon).", "Together these used 61 vCPU-minutes."]}}